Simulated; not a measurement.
{"formula": "Ir2S3", "space_group": "Pbcn", "property": "lattice thermal conductivity", "of": {"temperature_K": 300}, "method": {"name": "the phonons' Boltzmann equation with three-phonon, four-phonon and isotope scattering, and wave-like tunnelling between branches, on forces from r²SCAN", "program": "The DFT code, phono3py 4.13 and FourPhonon 1.3, with our own scripts for the force constants", "known_error": "In our test of r²SCAN near 300 K on 44 crystals that are bonded in three dimensions, it lay typically 13% above single crystals' measured values and 50% above polycrystals', and one in ten was off by a factor of 2."}, "notes": ["The conductivity is a mean over directions, for the perfect lattice as it is at 0 K, whether or not that survives to this temperature.", "The force constants were fitted to the forces in 70 randomly displaced supercells, with Born charges found by perturbation theory with r²SCAN.", "The strongest bonds set the cubic forces' share, which says little of a loosely held atom.", "The carriers' medians are weighted by the heat that each mode carries, and that of the free path needn't be the product of the other two. These medians follow whichever modes still carry the heat, so more scattering can raise them.", "Branches are counted from the lowest at each wavevector.", "The phonons' mesh has 315 wavevectors, and a listed mode's share of the heat is that of all its equivalent wavevectors together. The modes nearest Γ also stand for the longer waves that the mesh misses, so their shares, and those of the lowest frequencies, depend on the mesh.", "The grains' walls are taken to scatter every phonon. The values by axis within one grain have the bulk crystal's tunnelling.", "An element's sites are numbered in the order in which the structure lists them.", "Wavevectors q are in the reciprocal axes of the conventional cell.", "The values leave out spin–orbit coupling."], "structure": {"cell": {"a": 8.502, "b": 6.027, "c": 6.167}, "sites": [["Ir", "8d", 0.1078, 0.2493, 0.0297], ["S", "4c", 0, 0.5452, 0.25], ["S", "8d", 0.1502, 0.1093, 0.391]], "relaxed_in": "r²SCAN", "starting_structure": "a calculated one from the Materials Project"}, "values": {"conductivity_W_per_m_K": 28, "conductivity_by_axis_W_per_m_K": {"a": 22, "b": 31, "c": 30}, "isotopically_pure_conductivity_W_per_m_K": 28, "conductivity_in_100_nm_grains_W_per_m_K": 12, "conductivity_by_axis_within_one_100_nm_grain_W_per_m_K": {"a": 9.6, "b": 13, "c": 13}, "frequency_below_which_heat_is_carried_in_100_nm_grains_cm-1": {"50%": 95, "90%": 151}, "percent_of_heat_by_the_lowest_three_branches_in_100_nm_grains": 53, "lattice_thermal_diffusivity_mm2_per_s": 12, "isochoric_heat_capacity_MJ_per_m3_K": 2.23, "heat_carriers": {"median_free_path_nm": 130, "median_speed_km_per_s": 2.9, "median_lifetime_ps": 49, "percent_of_heat_capacity_that_carries_half_the_heat": 2.1}, "frequency_below_which_heat_is_carried_cm-1": {"50%": 82, "90%": 125}, "percent_of_heat_by_frequency_cm-1": {"0 to 40": 14, "40 to 60": 15, "60 to 80": 19, "80 to 100": 22, "100 to 120": 17, "120 to 140": 6, "140 to 160": 4, "over 160": 3}, "percent_of_heat_by_branch": {"1": 23, "2": 19, "3": 26, "4": 7, "5": 8, "6": 2, "7 to 60": 15}, "modes_that_carry_the_most_heat": [{"branch": 3, "at": "q = (1/5, 1/9, 1/7)", "equivalent_wavevectors": 8, "frequency_cm-1": 69, "speed_km_per_s": 5.0, "lifetime_ps": 57, "percent_of_heat": 2.4}, {"branch": 3, "at": "q = (0, 1/9, 0)", "equivalent_wavevectors": 2, "frequency_cm-1": 35, "speed_km_per_s": 5.6, "lifetime_ps": 150, "percent_of_heat": 2.0}, {"branch": 3, "at": "q = (1/5, 1/9, 0)", "equivalent_wavevectors": 4, "frequency_cm-1": 55, "speed_km_per_s": 5.2, "lifetime_ps": 74, "percent_of_heat": 1.9}, {"branch": 1, "at": "q = (1/5, 1/9, 1/7)", "equivalent_wavevectors": 8, "frequency_cm-1": 39, "speed_km_per_s": 3.1, "lifetime_ps": 99, "percent_of_heat": 1.7}, {"branch": 3, "at": "q = (0, 0, 1/7)", "equivalent_wavevectors": 2, "frequency_cm-1": 43, "speed_km_per_s": 5.4, "lifetime_ps": 90, "percent_of_heat": 1.6}, {"branch": 3, "at": "q = (1/5, 2/9, 0)", "equivalent_wavevectors": 4, "frequency_cm-1": 79, "speed_km_per_s": 4.8, "lifetime_ps": 89, "percent_of_heat": 1.5}, {"branch": 3, "at": "q = (1/5, 0, 1/7)", "equivalent_wavevectors": 4, "frequency_cm-1": 59, "speed_km_per_s": 4.9, "lifetime_ps": 62, "percent_of_heat": 1.5}, {"branch": 3, "at": "q = (1/5, 2/9, 1/7)", "equivalent_wavevectors": 8, "frequency_cm-1": 89, "speed_km_per_s": 4.4, "lifetime_ps": 52, "percent_of_heat": 1.4}], "heat_capacity_weighted_anharmonic_linewidth_percent_of_frequency": 0.3, "cubic_forces_at_classical_thermal_displacements_percent_of_harmonic": 10, "four_phonon_percent_of_heat_carrying_phonons_scattering": 3, "tunnelling_percent_of_conductivity": 0}, "ground_state": {"method": "r²SCAN", "program": "dft", "energy_above_hull_meV_per_atom": 0, "magnetic_order": "none"}, "notes_on_the_results": {"notes": ["The conductivity would be 3% higher without four-phonon scattering, and unchanged in the relaxation-time approximation.", "Our own correction for the longest sound waves, which phono3py's mesh samples poorly, gives 9% of the conductivity.", "By the fitted force constants, the lowest optical mode at Γ is 92 cm⁻¹, moving the atoms mostly along c, with 85% of its kinetic energy on Ir and 15% on S; and the lowest mode of the waves that double the cell, at q = (1/2, 0, 0), is 56 cm⁻¹, moving the atoms mostly along c, with 81% of its kinetic energy on Ir and 19% on S (12% on S2).", "A separate calculation of its harmonic spectrum, by frozen waves, found no imaginary mode at its own wavevectors.", "The remaining notes are on the crystal's structure and ground state.", "At its size, the gap in r²SCAN is typically 20 to 40% too narrow, by our tests, and can be under half the real one."]}, "run_times": {"this_property": ["Drawing of randomly displaced supercells: 2 s on 4 vCPUs (AMD EPYC).", "r²SCAN single point, 74 runs: from 11 s (60 atoms, 6 k-points) to 58 s (100 atoms, 2×2×2 k-mesh) on 16 vCPUs, summing to 30 min.", "r²SCAN DFPT permittivity and Born charges with their ground state (20 atoms, 72 k-points, further k-points of its own for the field's response): 71 s on 16 vCPUs (AMD EPYC).", "phono3py and FourPhonon, phonon Boltzmann transport with three-phonon scattering and randomly sampled four-phonon processes, after a fit of force constants to given forces (20 atoms, 315 three-phonon q-points): 6.2 min on 16 vCPUs (AMD EPYC).", "Together these used 9.9 vCPU-hours."]}}